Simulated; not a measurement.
{"formula": "La4AgZn", "space_group": "P4/mmm", "property": "relaxed structure and formation energy", "method": {"name": "r²SCAN", "program": "dft", "known_error": "On alloys and other crystals with few anions or none in our tests, it missed measured formation enthalpies by 0.05 eV per atom and volumes by 1.5% on average. Its competing phases and elements may have used any of our builds. Put on one zero, their energies agreed within 0.13 meV per atom in nine of ten, but about one magnetic run in fifty ended in another state."}, "notes": ["A learned potential took the relaxation's first steps, and DFT finished it. No distortion of lower symmetry was looked for, except any that an order of spins or orbitals brings, so the crystal may be unstable against one.", "The hull is built from a list of measured and predicted phases of these elements, in the same method. Most of those were relaxed by a learned potential and then loosely by DFT, which in a few left the potential's cell as it was.", "In our tests the cohesive energies of 22 transition metals missed by 0.4 eV per atom on average, and a compound carries its elements' errors in proportion.", "The states at the Fermi level are averaged over about 0.1 eV.", "A label such as La1 counts that element's sites, in the structure's order.", "The formation energy is relative to double hcp La, fcc Ag and hcp Zn.", "Our list of phases has no other structure of this formula, so none was compared.", "r²SCAN can give a metal moments that are too large, or that the real one lacks, and can choose the wrong order."], "caution": "Some of these results are doubtful; see the notes after them.", "values": {"formation_energy_eV_per_atom": -0.209, "energy_above_hull_meV_per_atom": 2, "cohesive_energy_eV_per_atom": 3.55, "band_gap_eV": 0.0, "states_at_fermi_level_per_eV_per_atom": 0.86, "unenhanced_sommerfeld_coefficient_mJ_per_K2_per_mol_of_atoms": 2.02, "density_g_per_cm3": 6.52, "volume_Å3_per_atom": 30.93, "magnetic_order": "ferromagnetic", "kind_of_order_is_decided_in_this_method": false, "net_moment_μB_per_formula_unit": 2.27, "dimensions_of_bonding": 3, "is_polar": false, "nearest_neighbours_Å": {"La–Zn": 3.23, "La–Ag": 3.29}, "neighbours": {"La1": "4 Zn at 3.23 Å and 9 La (1 at 3.50, 4 at 3.82 and 4 at 3.83 Å)", "La2": "4 Ag at 3.29 Å and 9 La (1 at 3.74, 4 at 3.82 and 4 at 3.83 Å)", "Ag": "8 La at 3.29 Å [cube]", "Zn": "8 La at 3.23 Å [cube]"}, "shortest_distances_of_other_pairs_Å": {"Ag–Ag": 3.83, "Zn–Zn": 3.83}, "lowest_mixture_of_other_formulas": [{"formula": "La2Ag", "space_group": "Pnma", "share_of_atoms": 0.5, "formation_energy_eV_per_atom": -0.181, "structure_is_by_analogy": true}, {"formula": "La2Zn", "space_group": "I4/mmm", "share_of_atoms": 0.5, "formation_energy_eV_per_atom": -0.242, "structure_is_by_analogy": true}], "energy_above_that_mixture_meV_per_atom": 2}, "structure": {"cell": {"a": 3.831, "c": 12.644}, "sites": [["La", "2g", 0, 0, 0.3614], ["La", "2h", 0.5, 0.5, 0.148], ["Ag", "1a", 0, 0, 0], ["Zn", "1d", 0.5, 0.5, 0.5]], "relaxed_in": "r²SCAN", "before_relaxation": {"source": "a calculated one from the Alexandria database", "space_group": "P4/mmm", "cell": {"a": 3.817, "c": 12.635}, "sites": [["La", "2g", 0, 0, 0.357], ["La", "2h", 0.5, 0.5, 0.1495], ["Ag", "1a", 0, 0, 0], ["Zn", "1d", 0.5, 0.5, 0.5]]}}, "notes_on_the_results": {"notes": ["A rougher run with slight opposed spins ended close enough in energy to parallel spins that those may not be the lowest, so the kind of order isn't decided."]}, "run_times": {"relaxation_and_ground_state": ["The learned potential PET-MAD, first guess at the structure, which DFT may not use (6 atoms): 13 s on 4 vCPUs (AMD EPYC).", "r²SCAN single point, 15 runs: from 10 s (6 atoms, 256 k-points, light settings) to 83 s (12 atoms, 128 k-points, spin-polarised, light settings) on 4 vCPUs (AMD EPYC), summing to 10 min.", "r²SCAN single point, 7 runs (12 atoms, spin-polarised): from 17 s (242 k-points) to 31 s (128 k-points, light settings) on 16 vCPUs (AMD EPYC), summing to 3.0 min.", "r²SCAN relaxation (6 atoms, 196 k-points, spin-polarised, 5 steps): 16 s on 16 vCPUs (AMD EPYC).", "r²SCAN single point with band energies (6 atoms, 484 k-points, bands at 126 k-points, spin-polarised): 19 s on 16 vCPUs (AMD EPYC).", "Together these used 98 vCPU-minutes."]}}